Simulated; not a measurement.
{"step": "Mo(PF3)5* → Mo(PF3)4* + PF3*", "face": "Mo₃Si(110)", "about": "Part of a network of reactions for the thermal atomic layer deposition of Mo3Si on itself. The slab was cut from the crystal at rev-vdW-DF2's lattice (a = 4.891 Å), and is 6.7 Å thick, with its lowest 44% of atoms held and Si outermost. In rev-vdW-DF2 it had the lowest surface energy of 15 endings of 5 low-index faces that aren't polar, each in its smallest cell, at chemical potentials midway between those of the film's equilibria with its two neighbouring solids. In rev-vdW-DF2's tests of this slab with Cl, CO and an adatom, a finer k-mesh than the energies' moved an energy of adsorption by up to 0.008 eV (0.5%), a wider cell (where the site was the same) by 0.005 eV (0.3%), and more held layers by 0.05 eV (3.1%), where the percentages are of those energies' mean size.", "method": "Plane-wave PAW DFT in our DFT code. rev-vdW-DF2 made the structures and vibrations, from starts that learned potentials proposed, and r²SCAN+rVV10, optB88-vdW and RPBE are single points on those structures. optB88-vdW is close kin to rev-vdW-DF2, so their agreement shows little, and RPBE has no dispersion, so it binds large fragments too weakly. A star marks what is adsorbed. Each fragment is alone in its cell on a clean face, where a film that grows is crowded and rough. Energies are electronic, with no zero-point energy unless they say so. The slab is Mo72Si36, with its lowest 48 atoms held, in a cell of 2.03 nm² by 25 Å, with a dipole correction. Its k-mesh is 2×2 shifted for structures and 2×2 shifted for energies, which are extrapolated from a Gaussian smearing of 0.2 eV. Each energy had a search for lower electronic states. rev-vdW-DF2's also tested for a magnet, and the other methods have spin only where it found one. Wavenumbers are with the slab held still, so by the reduced mass the stretch of a bond to one of its atoms is too low, by up to about half where that atom is much the lighter. Reactants and products are each at their lowest found, and apart, from runs that aren't among those timed here. Atoms count as bonded within 1.22 times the sum of their covalent radii plus 0.1 Å, and hollows of different stacking aren't told apart.", "search": "The learned potential PET-MAD began 18 scans and 40 guesses with the bonds half made, and refined the lowest, which it also tried at 24 other places. Another learned potential climbed from 32 copies of the lowest tops. DFT tried 2 of the lowest paths, and a lower one may exist. Moves between sites and conformers are taken to be faster than the step. One calculator jumped between all these structures, which is the likely cause of any warning on its trajectory's energy.", "known_errors": ["Against 15 barriers of small molecules on Ru, Rh, Ir and NiAl, derived from measurements (three are those of functionals that match molecular beams, one of them RPBE), the mean absolute error was 0.41 eV (46% of the mean size) in rev-vdW-DF2, 0.50 (55%) in r²SCAN+rVV10, 0.35 (39%) in optB88-vdW and 0.16 (18%) in RPBE. On average rev-vdW-DF2 put the 7 from the gas 0.56 eV (77%) too low, the 5 splittings on the surface 0.29 eV (31%) too low and the 3 recombinations 0.28 eV (22%) too high. In rev-vdW-DF2, 29 differences between them of over 0.2 eV (0.87 on average) were 58% off, and 86% had the right sign. So rev-vdW-DF2 missed our pass mark (0.2 eV and 25%, with differences under 50% off and 85% right in sign). RPBE met it. Trends between faces are barely tested. No measured case had a halogen, a precursor or a large ligand, or was on Mo or a silicide.", "In all 26 whole reactions that were checked against tabulated enthalpies (of metal halides, carbonyls and RuO₄), all four methods put the way from the gaseous precursor to the film too far uphill, by a mean 1.6 to 1.9 eV a molecule (47% to 57% of the mean size). Their spread doesn't show this error, and how it's shared among the steps is unknown.", "A random 162 steps were searched again on PET-MAD alone, about three times as hard and from another seed. In rev-vdW-DF2 its top was over 0.1 eV lower (about 14% of a typical barrier) in 24, and that much higher in 11. Only 10 of the lower ones were converged saddles that lead to the products, and those were at most 0.5 eV lower.", "As a test of the program alone, VASP made r²SCAN+rVV10 single points on the same structures for 1099 steps of smaller fragments without spin. Its barriers differed from our DFT code's by a mean 0.004 eV (0.6% of their mean size), and by at most 0.03."], "outcome": "The top is a saddle that was converged on DFT's forces, with a negative curvature along its mode. DFT relaxations from its two sides gave the structures before and after it. Those could stop at 0.05 eV/Å, so either may be a shelf and no true minimum.", "top_above_the_reactants_eV": {"rev-vdW-DF2": 0.01, "r²SCAN+rVV10": -0.01, "optB88-vdW": 0.01, "RPBE": -0.01, "range": "0.02 eV, of values near zero (0.02 eV without RPBE)"}, "reaction_energy_eV": {"rev-vdW-DF2": -1.78, "r²SCAN+rVV10": -1.74, "optB88-vdW": -1.62, "RPBE": -1.93, "range": "0.31 eV, 18% of their mean size (0.16 eV without RPBE)", "signs": "agree"}, "rates": {"about": "By transition-state theory, at kT/h over the highest in free energy of the top and the two sides, with no tunnelling, diffusion or count of equivalent paths. Where two fragments meet, a constant is per site, and is to be multiplied by both coverages. The adsorbate's atoms vibrate harmonically on a rigid slab, with imaginary modes and those under 50 cm⁻¹ raised to that, which understates the entropy of what is loosely bound.", "°C": [200, 300, 400], "forward": {"rev-vdW-DF2_zero_point_change_to_the_top_eV": 0.0, "rev-vdW-DF2_prefactor_over_the_top_at_300_°C_per_s": "1.9e+12", "log10_rate_constant_per_s": {"rev-vdW-DF2": [12.2, 12.3, 12.3], "r²SCAN+rVV10": [12.4, 12.4, 12.4], "optB88-vdW": [12.2, 12.2, 12.2], "RPBE": [12.4, 12.4, 12.4], "range": [0.2, 0.2, 0.2], "range_without_RPBE": [0.2, 0.2, 0.2]}}, "backward": {"rev-vdW-DF2_zero_point_change_to_the_top_eV": -0.01, "rev-vdW-DF2_prefactor_over_the_top_at_300_°C_per_s": "6.6e+11", "log10_rate_constant_per_s": {"rev-vdW-DF2": [-7.1, -3.8, -1.4], "r²SCAN+rVV10": [-6.5, -3.3, -1.1], "optB88-vdW": [-5.4, -2.4, -0.3], "RPBE": [-8.5, -5.0, -2.5], "range": [3.1, 2.6, 2.2], "range_without_RPBE": [1.7, 1.4, 1.1]}}}, "in_rev-vdW-DF2": {"apart": {"Mo(PF3)5*": "Mo to 1 Si; F to 1 Mo; P to 1 Mo", "Mo(PF3)4*": "Mo to 2 Mo and 2 Si", "PF3*": "P to 1 Mo"}, "along_the_path": {"before": {"eV_against_the_top_on_the_structures_mesh": -0.01, "parting_Mo1–F10_Å": 2.56, "bonded": "Mo to 1 Si; F to 1 Mo; P to 1 Mo"}, "top": {"eV_against_the_top_on_the_structures_mesh": 0.0, "parting_Mo1–F10_Å": 2.74, "bonded": "Mo to 1 Si; F to 1 Mo; P to 1 Mo"}, "after": {"eV_against_the_top_on_the_structures_mesh": -0.74, "parting_Mo1–F10_Å": 5.29, "bonded": "Mo to 1 Mo and 2 Si; P to 1 Mo"}}, "at_the_top": {"bonds_to_the_slab_Å": {"Mo1–Si(s)": [2.66], "F6–Mo(s)": [2.51], "P11–Mo(s)": [2.34]}, "own_bonds_Å": {"Mo1–P3": 2.24, "F2–P3": 1.62, "P3–F4": 1.58, "P3–F5": 1.59, "Mo1–P7": 2.32, "F6–P7": 1.64, "P7–F8": 1.58, "P7–F9": 1.59, "F10–P11": 1.62, "P11–F12": 1.59, "P11–F13": 1.58, "Mo1–P15": 2.39, "F14–P15": 1.58, "P15–F16": 1.59, "P15–F17": 1.59, "Mo1–P19": 2.33, "F18–P19": 1.58, "P19–F20": 1.58, "P19–F21": 1.57}, "bader_charge_e": -0.58, "bader_charges_e": {"Mo1": 0.62, "F2": -0.82, "P3": 2.12, "F4": -0.79, "F5": -0.8, "F6": -0.81, "P7": 2.1, "F8": -0.79, "F9": -0.81, "F10": -0.82, "P11": 2.12, "F12": -0.8, "F13": -0.8, "F14": -0.8, "P15": 2.18, "F16": -0.79, "F17": -0.82, "F18": -0.79, "P19": 2.28, "F20": -0.79, "F21": -0.79}, "work_function_eV": {"clean": 4.7, "with_it": 5.24}, "d_band_centre_of_the_bonded_atoms_when_clean_eV": -0.28, "largest_move_of_a_slab_atom_Å": 0.17, "wavenumbers_cm-1": "28i 17 31 35 38 54 56 63 70 73 75 82 89 91 98 120 123 130 173 186 186 191 195 198 201 204 216 220 229 232 294 302 316 329 338 349 353 359 362 369 384 386 399 471 472 484 489 508 632 680 689 761 772 778 780 792 794 800 802 811 830 839 867", "structure_Å": "Mo1 0.00 0.00 2.58; F2 2.78 1.88 2.13; P3 2.03 0.80 3.08; F4 2.27 1.64 4.40; F5 3.30 -0.15 3.23; F6 -1.86 2.94 1.94; P7 -0.62 2.23 2.74; F8 -1.04 2.85 4.14; F9 0.42 3.38 2.39; F10 -2.48 -1.14 2.78; P11 -3.55 -0.34 1.85; F12 -3.68 0.90 2.85; F13 -4.83 -1.10 2.38; F14 0.07 -3.47 3.12; P15 0.94 -2.15 3.04; F16 1.55 -2.26 4.51; F17 2.24 -2.74 2.34; F18 -2.00 0.54 5.25; P19 -0.66 -0.16 4.80; F20 -1.01 -1.59 5.39; F21 0.25 0.34 5.99; Si(s) -0.60 0.72 0.09; Mo(s) -2.06 2.84 -0.56; Mo(s) -3.15 -0.15 -0.45"}}, "notes": ["Whatever has over nine atoms other than H is in a wider cell than the rest. Each energy is taken against its own cell's clean slab."], "notes_on_the_results": {"doubts": ["Mo(PF3)5* has a ligand that touches its Mo only by another atom than the usual P, which is 3.55 Å away."]}, "run_times": ["a search for a fragment's poses with the learned potential PET-MAD (129 atoms): 1,527 s on 16 vCPUs (AMD EPYC).", "a search for a step's saddles with the learned potential PET-MAD (129 atoms): 1,907 s on 16 vCPUs (AMD EPYC).", "rev-vdW-DF2 search for a saddle and its ends in our DFT code, with the learned potential PET-MAD choosing the steps, 2 runs (129 atoms): 2,128 to 2,150 s each on 16 vCPUs (AMD EPYC).", "rev-vdW-DF2 relaxation of a slab in our DFT code (108 atoms): 55 s on 16 vCPUs (AMD EPYC).", "rev-vdW-DF2 single point on a slab in our DFT code, with a search for lower electronic states, 3 runs (108 to 129 atoms): 33 to 358 s each on 16 vCPUs (AMD EPYC).", "r²SCAN+rVV10 single point on a slab in our DFT code, with a search for lower electronic states, 2 runs (108 to 129 atoms): 122 to 217 s each on 16 vCPUs (AMD EPYC).", "optB88-vdW single point on a slab in our DFT code, with a search for lower electronic states, 2 runs (108 to 129 atoms): 48 to 50 s each on 16 vCPUs (AMD EPYC).", "RPBE single point on a slab in our DFT code, with a search for lower electronic states, 2 runs (108 to 129 atoms): 31 to 93 s each on 16 vCPUs (AMD EPYC).", "searches for saddles and their ends with a learned potential, and not DFT (129 atoms): 37 s on one shared H100.", "rev-vdW-DF2 force constants of an adsorbate by finite differences in our DFT code, 4 runs (129 atoms): 930 to 1,575 s each on 16 vCPUs (AMD EPYC)."]}